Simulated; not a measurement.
{"formula": "Sc3S2", "space_group": "R-3m", "property": "surface energy and work function", "of": {"face": "(0 1 -1 5)", "termination": "Sc, with S at 0.10 Å, Sc at 0.21 Å and S at 0.32 Å beneath it as cut"}, "method": {"name": "r²SCAN on a slab", "program": "dft", "known_error": "In our r²SCAN tests on four faces of Fe and Ni, work functions were 0.25 to 1.0 eV too low, and Fe's mean surface energy matched measurement; other magnets' are untested."}, "notes": ["The slab was started in the crystal's magnetic order, and no other was tried at the face.", "The surface stress is rough: in our test on one face of a metal, it went from 0.8 to 1.9 N/m with the mesh and the thickness.", "The cut breaks 19.2 Sc–Sc (3.31 to 3.59 Å) and 10.9 Sc–S (2.58 to 2.59 Å) bonds per nm², for the two new faces together.", "The slab is bare and stoichiometric. A learned potential (PET-OMat) chose its cut and starting positions, from which r²SCAN relaxed it. A reconstruction may have been missed, and no other thickness was tried."], "caution": "The crystal's structure or ground state is in some doubt; see the notes after the results.", "structure": {"cell": {"a": 3.587, "c": 26.321}, "sites": [["Sc", "3a", 0, 0, 0], ["Sc", "6c", 0, 0, 0.2157], ["S", "6c", 0, 0, 0.392]], "relaxed_in": "r²SCAN", "starting_structure": "a calculated one from the Alexandria database", "slab": {"atoms": 20, "thickness_A": 10.7, "surface_cell": {"a": 3.59, "b": 10.34, "gamma": 80.0}}}, "values": {"surface_energy_J_per_m2": 0.73, "work_function_eV": 3.11, "tensile_surface_stress_averaged_over_directions_N_per_m": 1.2, "outer_atoms_move_out_from_slab_middle_A": {"Sc": -0.26}}, "ground_state": {"method": "r²SCAN", "program": "dft", "energy_above_hull_meV_per_atom": 9, "magnetic_order": "ferromagnetic"}, "notes_on_the_results": {"notes": ["The remaining notes are on the crystal's structure and ground state.", "DFT often gives a metal weak moments that the real one lacks, so this one's may not be real."]}, "run_times": {"this_property": ["The learned potential PET-OMat, first guess at the structure, which DFT may not use (5 atoms): 7 s on 4 vCPUs (Intel Xeon).", "The learned potential PET-OMat, screening and relaxations of candidate slabs, 3 runs (at most 96 atoms): from 18 s (1 face) to 92 s (14 faces) on 16 vCPUs, summing to 2.4 min.", "r²SCAN relaxation in a fixed cell, 3 runs (spin-polarised, cell with vacuum, 5 steps): from 77 s (10 atoms, 121 k-points) to 9.8 min (20 atoms, 44 k-points) on 16 vCPUs, summing to 18 min.", "r²SCAN single point, 6 runs (spin-polarised): from 23 s (10 atoms, 256 k-points, cell with vacuum) to 4.8 min (20 atoms, 96 k-points, cell with vacuum) on 16 vCPUs, summing to 16 min.", "Together these used 9.5 vCPU-hours.", "These runs were for 3 cuts of its faces together."]}}